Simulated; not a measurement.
{"material": "Sc₃CoC₄ on AlGaN₂(0001)", "family": "contacts to nitride semiconductors", "design": {"semiconductor": "AlGaN2", "face": "(0001)", "contact": "Sc3CoC4"}, "name": "Sc₃CoC₄ on AlGaN₂(0001)", "semiconductor": "AlGaN2", "semiconductor_face": "(0001)", "contact": "Sc3CoC4", "contact_structure": "relaxed from COD 4109719", "contact_space_group": "Immm", "spin": "none, so any magnetic order is left out", "terminating_element": null, "segregated_element": null, "method": "Periodic cells of alternating semiconductor and contact, each with two interfaces and its own orientation of the contact, which takes the strain. The learned potential PET-MAD chose each cell's endings and arrangement. Our DFT code then relaxed all but the semiconductor's middle in r²SCAN (PAW, 480 eV). A barrier joins r²SCAN's Fermi level to the bulk's HSE06 band edges through the electrostatic potential in that middle, with spin–orbit coupling in the valence edge. It is the named face's, and the interface energy is the mean of that face's and the opposite one's. The interface energy is against the bulk semiconductor and the strained contact, whose strain energy is the learned potential's, at the chemical potentials given, which are in the middle of any range that is left free, and against the pure element for any added atoms. That with no reservoir has each cell at the potentials that favour it least, of those that the two crystals allow with the difference between the two mixed elements held as given. A relaxation has settled once its forces are under 0.12 eV/Å and the next step promises under 0.03 eV, or once they are under 0.35 eV/Å and two steps have gained under 0.03 eV.", "check_against_measurements": {"summary": "This method failed its comparison with measurements on such contacts. Against published electron barriers of 13 contacts on GaN and AlN, it was 1.16 eV off (root mean square), though studies of n-type and p-type layers differ by more than that among themselves. Within one study, the difference between two contacts was 1.00 eV off, which is worse than the 0.42 eV of predicting none. AlGaN₂, BN, most compounds and interface energies are unchecked. That comparison came before the search was made to favour stoichiometric faces, and a rerun of most of its cases was still worse than predicting none. The calculated gaps of GaN and AlN are 3.15 and 5.61 eV, against a measured 3.43 (Liu et al., MRS Proceedings) and 6.02 (Physical Review B 82, 075208, 2010). So these values are this method's, and aren't known to be a real contact's.", "properties": {}}, "notes": ["with one cell, the barrier is that of the arrangement found, and another search could give a different one", "across this face the ordered alloy is a stack of pure planes, and each face is tried with only three of its four endings, so which parent compound's layer the contact meets, and a surplus of up to a plane, needn't be a preference", "on this polar face the barrier is rough, as the potential's slope in the semiconductor's middle is followed in a straight line to the face", "every interface is clean and at 0 K; the search lets the outer 3 to 4 Å of each crystal mix, which for a reactive metal can take up most or all of the contact, as that may be only 11 Å thick", "the search is short and can miss the lowest arrangement, and the barriers have no image lowering or band bending", "the k-mesh is shifted to leave out the zone's centre, so states at a band's very edge aren't sampled; a negative barrier means that the Fermi level lies in the band, and its size is rough", "VASP supplied the band edges' small steps from the k-mesh to the true extrema, and the spin–orbit shift", "the two mixed elements' chemical potentials differ as the energies of formation of AlN and GaN do, or as nearly as the contact allows", "in choosing the cells, any more or less N than a stoichiometric face has was priced at whichever end of the semiconductor's range of chemical potentials favours it least", "AlGaN₂ is an ordered crystal, which stands for the alloy with equal parts", "the search could add or remove outer atoms, so the element that meets the contact needn't be the one that usually ends this face"], "caution": "Some of these results are doubtful; see the notes after them.", "electron_barrier_eV": 0.01, "hole_barrier_eV": 4.17, "hse06_band_gap_eV": 4.18, "interface_energy_J_per_m2": 0.39, "interface_energy_with_no_reservoir_J_per_m2": 2.21, "values_are": "means over the cells", "cells_without_a_result": 0, "barrier_standard_error_eV": 0.27, "barrier_standard_error_is": "from the 0.27 eV by which such a contact's cells usually scatter", "chemical_potentials_against_the_elements_eV": {"Al": -2.6, "Ga": -0.65, "N": -0.65, "Sc": -0.54, "Co": -1.63, "C": -0.41}, "cells": [{"contact_face": "(001)", "contact_strains_percent": [2.9, -1.6], "area_angstrom2": 60.0, "formula": "C32Al28Co8Ga27N61Sc33", "electron_barrier_eV": 0.01, "hole_barrier_eV": 4.17, "interface_energy_J_per_m2": 0.39, "rough_electron_barrier_at_the_opposite_face_eV": 0.84, "depth_of_the_deepest_atom_whose_bonding_differs_from_the_bulks_angstrom": 5.6, "k_mesh": [6, 2, 1], "largest_force_eV_per_angstrom": 0.119, "relaxation_settled": true, "thickest_mixed_layer_angstrom": 1.1, "contact_atoms": 73, "contact_atoms_over_3.6_angstrom_from_the_semiconductors": 45, "structure_from_the_learned_potential": {"lattice_angstrom": [[0.0, 5.448, 0.0], [-11.009, -2.724, 0.0], [-2.164, 0.491, 35.659]], "species": ["C", "C", "C", "C", "C", "C", "C", "C", "Sc", "Sc", "Sc", "Sc", "Sc", "Sc", "Sc", "N", "N", "N", "N", "N", "N", "N", "Sc", "Ga", "Ga", "Ga", "Ga", "Ga", "Ga", "N", "N", "N", "N", "N", "N", "N", "Al", "Al", "Al", "Al", "Al", "Al", "Al", "N", "N", "N", "N", "N", "N", "N", "Ga", "Ga", "Ga", "Ga", "Ga", "Ga", "Ga", "N", "N", "N", "N", "N", "N", "N", "Al", "Al", "Al", "Al", "Al", "Al", "Al", "N", "N", "N", "N", "N", "N", "N", "Ga", "Ga", "Ga", "Ga", "Ga", "Ga", "Ga", "N", "N", "N", "N", "N", "N", "N", "Al", "Al", "Al", "Al", "Al", "Al", "Al", "N", "N", "N", "N", "N", "N", "N", "Ga", "Ga", "Ga", "Ga", "Ga", "Ga", "Ga", "Al", "Al", "Al", "N", "N", "N", "N", "N", "N", "N", "Al", "Al", "Al", "Al", "Sc", "N", "N", "N", "N", "Sc", "N", "Sc", "Sc", "Sc", "Sc", "Sc", "Sc", "Sc", "C", "C", "C", "C", "C", "C", "C", "C", "Co", "Co", "Co", "Co", "Sc", "Sc", "Sc", "Sc", "C", "C", "C", "C", "C", "C", "C", "C", "Sc", "Sc", "Sc", "Sc", "Sc", "Sc", "Sc", "Sc", "C", "C", "C", "C", "C", "C", "C", "C", "Co", "Co", "Co", "Co", "Sc", "Sc", "Sc", "Sc"], "cartesian_positions_angstrom": [[-9.533, -2.18, -13.964], [-7.698, 1.301, -13.968], [-6.776, 0.091, -13.887], [-3.923, 2.177, -13.87], [-10.473, -0.964, -13.857], [-4.835, 3.359, -13.866], [-2.38, -0.305, -13.854], [-1.479, 4.009, -13.798], [-10.314, 1.212, -13.177], [-6.98, 3.353, -13.164], [-1.617, 1.686, -13.058], [-4.568, 0.254, -13.041], [-3.323, 3.557, -12.165], [-9.54, -1.618, -11.909], [-7.634, 0.735, -11.894], [-1.655, 2.604, -10.796], [-3.295, -0.052, -10.789], [-7.835, 2.728, -10.718], [-10.874, -2.65, -10.707], [-9.392, 0.045, -10.598], [-4.688, 2.753, -10.575], [-6.3, 0.035, -10.479], [-1.553, 4.556, -10.019], [-3.195, 1.708, -9.932], [-0.101, 1.874, -9.878], [-4.754, -0.906, -9.834], [-6.192, 1.886, -9.827], [-9.422, 1.832, -9.825], [-7.789, -0.97, -9.751], [-3.14, 1.79, -7.965], [-0.013, 1.829, -7.959], [-1.569, 4.538, -7.92], [-9.427, 1.824, -7.917], [-6.294, 1.833, -7.903], [-4.716, -0.905, -7.9], [-7.868, -0.923, -7.87], [-4.7, 2.723, -7.314], [-1.593, 2.731, -7.321], [-0.017, 0.001, -7.312], [-3.134, -0.007, -7.305], [-9.45, 0.001, -7.306], [-6.276, 0.01, -7.291], [-7.857, 2.714, -7.266], [-9.445, 0.002, -5.446], [-6.293, 0.003, -5.432], [-7.865, 2.722, -5.417], [-3.146, 0.002, -5.438], [-4.712, 2.722, -5.445], [0.002, 0.006, -5.447], [-1.577, 2.72, -5.451], [-11.016, -0.906, -4.748], [-7.867, -0.902, -4.745], [-9.443, 1.818, -4.743], [-4.715, -0.909, -4.749], [-6.282, 1.818, -4.742], [-1.574, 4.539, -4.756], [-3.144, 1.814, -4.746], [-11.009, -0.908, -2.798], [-7.864, -0.908, -2.798], [-9.436, 1.816, -2.798], [-4.718, -0.908, -2.798], [-6.291, 1.816, -2.798], [-1.573, 4.54, -2.798], [-3.145, 1.816, -2.798], [-9.436, 0.0, -2.226], [-6.291, 0.0, -2.226], [-7.864, 2.724, -2.226], [-3.145, 0.0, -2.226], [-4.718, 2.724, -2.226], [0.0, 0.0, -2.226], [-1.573, 2.724, -2.226], [-9.436, 0.0, -0.334], [-6.291, 0.0, -0.334], [-7.864, 2.724, -0.334], [-3.145, 0.0, -0.334], [-4.718, 2.724, -0.334], [0.0, 0.0, -0.334], [-1.573, 2.724, -0.334], [-11.009, -0.908, 0.334], [-7.864, -0.908, 0.334], [-9.436, 1.816, 0.334], [-4.718, -0.908, 0.334], [-6.291, 1.816, 0.334], [-1.573, 4.54, 0.334], [-3.145, 1.816, 0.334], [-11.009, -0.908, 2.3], [-7.864, -0.908, 2.3], [-9.436, 1.816, 2.3], [-4.718, -0.908, 2.3], [-6.291, 1.816, 2.3], [-1.573, 4.54, 2.3], [-3.145, 1.816, 2.3], [-9.436, 0.0, 2.872], [-6.291, 0.0, 2.872], [-7.864, 2.724, 2.872], [-3.145, 0.0, 2.872], [-4.718, 2.724, 2.872], [0.0, 0.0, 2.872], [-1.573, 2.724, 2.872], [-9.425, 0.002, 4.986], [-6.234, -0.004, 4.755], [-7.855, 2.683, 4.737], [-3.134, 0.009, 4.786], [-4.724, 2.723, 4.778], [-0.04, 0.008, 4.8], [-1.629, 2.759, 4.792], [-11.14, -0.909, 5.367], [-7.703, -0.998, 5.337], [-9.442, 1.951, 5.409], [-4.67, -0.922, 5.444], [-6.277, 1.798, 5.41], [-1.619, 4.55, 5.503], [-3.188, 1.801, 5.455], [-9.336, -0.031, 7.016], [-6.282, -0.023, 7.9], [-4.802, 2.689, 7.993], [-7.824, -1.001, 7.327], [-4.717, -0.94, 7.42], [-6.331, 1.792, 7.341], [-11.008, -0.793, 7.436], [-9.441, 1.8, 7.46], [-3.187, 1.78, 7.448], [-1.599, 4.582, 7.497], [-11.034, -2.593, 7.975], [-1.706, 2.742, 8.034], [-7.775, 2.704, 8.162], [-3.247, -0.006, 8.182], [-10.442, 0.622, 9.356], [-10.836, 2.629, 9.804], [-7.491, 2.73, 10.044], [-1.487, 2.739, 9.936], [-3.332, 0.102, 10.078], [-3.499, 2.154, 10.484], [-8.97, 0.097, 10.469], [-7.041, 0.726, 10.57], [-1.538, 4.699, 10.726], [-9.259, -1.883, 10.786], [-1.08, 1.864, 12.139], [-6.626, 3.165, 12.08], [-4.028, -0.272, 12.12], [-9.455, 0.98, 12.352], [-4.35, 2.991, 12.704], [-6.242, -0.13, 12.764], [-3.396, 1.885, 12.79], [-7.128, 1.027, 12.866], [-0.736, 3.953, 12.882], [-1.631, -0.319, 12.915], [-9.913, -1.132, 12.98], [-8.96, 3.203, 12.976], [-2.523, 0.781, 14.335], [-10.848, 0.019, 14.408], [-5.31, 4.14, 14.286], [-7.992, 2.131, 14.378], [-2.57, 3.492, 14.307], [-10.816, 2.757, 14.406], [-5.273, 1.434, 14.289], [-8.018, -0.626, 14.373], [-1.646, 5.043, 15.843], [-9.877, -1.073, 15.858], [-4.382, 3.017, 15.782], [-7.095, 0.984, 15.806], [-3.465, 1.891, 15.79], [-0.743, 3.904, 15.851], [-6.18, -0.147, 15.793], [-8.955, 3.252, 15.856], [-3.914, -0.283, 16.566], [-1.184, 1.751, 16.599], [-6.659, 3.141, 16.581], [-9.414, 1.089, 16.587], [-1.17, 4.463, 18.087], [-9.422, -1.62, 18.092], [-3.925, 2.437, 18.035], [-6.653, 0.419, 18.037], [-3.454, 4.584, 18.805], [-0.718, 1.198, 18.836], [-6.208, 2.571, 18.794], [-8.944, 0.55, 18.838], [-1.636, 2.304, 18.852], [-9.867, 1.646, 18.827], [-4.362, 0.292, 18.802], [-7.121, 3.725, 18.798], [-2.597, 3.384, 20.321], [-10.793, 2.777, 20.247], [-5.286, 1.427, 20.296], [-7.977, -0.517, 20.3], [-2.58, 0.668, 20.298], [-10.791, 0.053, 20.412], [-5.293, 4.148, 20.238], [-7.996, 2.189, 20.291]]}, "structure_relaxed_in_r2scan": {"lattice_angstrom": [[0.0, 5.448, 0.0], [-11.009, -2.724, 0.0], [-2.228, 0.421, 35.745]], "species": ["C", "C", "C", "C", "C", "C", "C", "C", "Sc", "Sc", "Sc", "Sc", "Sc", "Sc", "Sc", "N", "N", "N", "N", "N", "N", "N", "Sc", "Ga", "Ga", "Ga", "Ga", "Ga", "Ga", "N", "N", "N", "N", "N", "N", "N", "Al", "Al", "Al", "Al", "Al", "Al", "Al", "N", "N", "N", "N", "N", "N", "N", "Ga", "Ga", "Ga", "Ga", "Ga", "Ga", "Ga", "N", "N", "N", "N", "N", "N", "N", "Al", "Al", "Al", "Al", "Al", "Al", "Al", "N", "N", "N", "N", "N", "N", "N", "Ga", "Ga", "Ga", "Ga", "Ga", "Ga", "Ga", "N", "N", "N", "N", "N", "N", "N", "Al", "Al", "Al", "Al", "Al", "Al", "Al", "N", "N", "N", "N", "N", "N", "N", "Ga", "Ga", "Ga", "Ga", "Ga", "Ga", "Ga", "Al", "Al", "Al", "N", "N", "N", "N", "N", "N", "N", "Al", "Al", "Al", "Al", "Sc", "N", "N", "N", "N", "Sc", "N", "Sc", "Sc", "Sc", "Sc", "Sc", "Sc", "Sc", "C", "C", "C", "C", "C", "C", "C", "C", "Co", "Co", "Co", "Co", "Sc", "Sc", "Sc", "Sc", "C", "C", "C", "C", "C", "C", "C", "C", "Sc", "Sc", "Sc", "Sc", "Sc", "Sc", "Sc", "Sc", "C", "C", "C", "C", "C", "C", "C", "C", "Co", "Co", "Co", "Co", "Sc", "Sc", "Sc", "Sc"], "cartesian_positions_angstrom": [[-9.488, -2.099, -14.062], [-7.707, 1.304, -14.044], [-6.712, 0.166, -13.971], [-3.904, 2.242, -13.947], [-10.435, -0.935, -13.955], [-4.802, 3.408, -13.933], [-2.337, -0.236, -13.886], [-1.431, 4.099, -13.822], [-10.163, 1.249, -13.388], [-7.02, 3.409, -13.246], [-1.574, 1.818, -13.2], [-4.5, 0.276, -13.199], [-3.328, 3.599, -12.195], [-9.573, -1.563, -11.955], [-7.536, 0.682, -11.964], [-1.671, 2.589, -10.788], [-3.293, -0.089, -10.742], [-7.852, 2.692, -10.62], [-10.846, -2.621, -10.598], [-9.43, 0.051, -10.553], [-4.693, 2.735, -10.526], [-6.31, 0.017, -10.404], [-1.525, 4.547, -10.037], [-3.194, 1.691, -9.962], [-0.104, 1.89, -9.868], [-4.759, -0.927, -9.834], [-6.221, 1.87, -9.834], [-9.408, 1.827, -9.814], [-7.836, -0.976, -9.795], [-3.143, 1.784, -7.93], [-0.021, 1.826, -7.907], [-1.574, 4.529, -7.893], [-9.431, 1.815, -7.862], [-6.296, 1.828, -7.869], [-4.719, -0.913, -7.86], [-7.88, -0.926, -7.86], [-4.702, 2.714, -7.332], [-1.6, 2.723, -7.329], [-0.018, -0.005, -7.328], [-3.14, -0.012, -7.322], [-9.453, -0.005, -7.315], [-6.288, 0.001, -7.322], [-7.862, 2.713, -7.283], [-9.445, -0.004, -5.42], [-6.297, -0.002, -5.421], [-7.865, 2.72, -5.398], [-3.148, -0.003, -5.418], [-4.713, 2.716, -5.425], [-0.002, 0.002, -5.425], [-1.58, 2.718, -5.426], [-11.018, -0.911, -4.763], [-7.867, -0.907, -4.76], [-9.443, 1.814, -4.762], [-4.72, -0.914, -4.769], [-6.285, 1.812, -4.761], [-1.576, 4.536, -4.77], [-3.147, 1.809, -4.761], [-11.009, -0.908, -2.798], [-7.864, -0.908, -2.798], [-9.436, 1.816, -2.798], [-4.718, -0.908, -2.798], [-6.291, 1.816, -2.798], [-1.573, 4.54, -2.798], [-3.145, 1.816, -2.798], [-9.436, 0.0, -2.226], [-6.291, 0.0, -2.226], [-7.864, 2.724, -2.226], [-3.145, 0.0, -2.226], [-4.718, 2.724, -2.226], [0.0, 0.0, -2.226], [-1.573, 2.724, -2.226], [-9.436, 0.0, -0.334], [-6.291, 0.0, -0.334], [-7.864, 2.724, -0.334], [-3.145, 0.0, -0.334], [-4.718, 2.724, -0.334], [0.0, 0.0, -0.334], [-1.573, 2.724, -0.334], [-11.009, -0.908, 0.334], [-7.864, -0.908, 0.334], [-9.436, 1.816, 0.334], [-4.718, -0.908, 0.334], [-6.291, 1.816, 0.334], [-1.573, 4.54, 0.334], [-3.145, 1.816, 0.334], [-11.009, -0.908, 2.3], [-7.864, -0.908, 2.3], [-9.436, 1.816, 2.3], [-4.718, -0.908, 2.3], [-6.291, 1.816, 2.3], [-1.573, 4.54, 2.3], [-3.145, 1.816, 2.3], [-9.436, 0.0, 2.872], [-6.291, 0.0, 2.872], [-7.864, 2.724, 2.872], [-3.145, 0.0, 2.872], [-4.718, 2.724, 2.872], [0.0, 0.0, 2.872], [-1.573, 2.724, 2.872], [-9.417, 0.007, 4.942], [-6.232, -0.003, 4.732], [-7.845, 2.685, 4.714], [-3.132, 0.01, 4.753], [-4.718, 2.722, 4.751], [-0.03, 0.017, 4.777], [-1.617, 2.76, 4.765], [-11.129, -0.9, 5.392], [-7.68, -1.005, 5.375], [-9.431, 1.955, 5.423], [-4.671, -0.923, 5.468], [-6.263, 1.795, 5.45], [-1.622, 4.556, 5.507], [-3.186, 1.801, 5.475], [-9.307, -0.027, 7.058], [-6.243, -0.015, 8.045], [-4.802, 2.718, 8.096], [-7.801, -0.999, 7.313], [-4.702, -0.929, 7.383], [-6.317, 1.8, 7.343], [-11.001, -0.789, 7.41], [-9.441, 1.811, 7.424], [-3.18, 1.785, 7.414], [-1.599, 4.587, 7.465], [-11.04, -2.593, 7.977], [-1.738, 2.757, 8.048], [-7.759, 2.705, 8.188], [-3.254, 0.007, 8.192], [-10.478, 0.618, 9.373], [-10.852, 2.634, 9.785], [-7.557, 2.708, 10.069], [-1.51, 2.757, 9.936], [-3.292, 0.111, 10.081], [-3.487, 2.144, 10.527], [-9.018, 0.081, 10.47], [-7.098, 0.69, 10.599], [-1.521, 4.705, 10.758], [-9.308, -1.906, 10.832], [-1.092, 1.851, 12.237], [-6.646, 3.155, 12.089], [-4.049, -0.289, 12.121], [-9.477, 0.961, 12.373], [-4.342, 2.966, 12.749], [-6.273, -0.123, 12.805], [-3.432, 1.84, 12.862], [-7.17, 1.021, 12.921], [-0.768, 3.956, 12.91], [-1.667, -0.329, 12.958], [-9.925, -1.155, 13.006], [-8.978, 3.172, 13.012], [-2.581, 0.745, 14.37], [-10.825, 0.033, 14.435], [-5.304, 4.151, 14.311], [-8.052, 2.096, 14.415], [-2.58, 3.473, 14.337], [-10.838, 2.755, 14.423], [-5.312, 1.432, 14.322], [-8.034, -0.647, 14.382], [-1.664, 5.035, 15.856], [-9.894, -1.081, 15.868], [-4.4, 3.01, 15.805], [-7.128, 0.966, 15.831], [-3.495, 1.873, 15.809], [-0.753, 3.896, 15.86], [-6.209, -0.163, 15.822], [-8.974, 3.238, 15.868], [-3.94, -0.292, 16.586], [-1.201, 1.744, 16.6], [-6.673, 3.134, 16.59], [-9.432, 1.077, 16.605], [-1.19, 4.457, 18.087], [-9.434, -1.635, 18.088], [-3.942, 2.426, 18.056], [-6.682, 0.416, 18.064], [-3.48, 4.568, 18.843], [-0.726, 1.187, 18.841], [-6.229, 2.572, 18.833], [-8.976, 0.53, 18.849], [-1.649, 2.296, 18.847], [-9.898, 1.632, 18.84], [-4.388, 0.272, 18.834], [-7.135, 3.717, 18.837], [-2.604, 3.396, 20.322], [-10.82, 2.756, 20.257], [-5.321, 1.425, 20.307], [-7.999, -0.544, 20.312], [-2.595, 0.68, 20.301], [-10.796, 0.023, 20.383], [-5.306, 4.149, 20.278], [-8.059, 2.18, 20.324]]}}], "notes_on_the_results": {"notes": ["in cell 1 one or more of the contact's atoms have at least four N neighbours, as in their nitride, which the mixed layer's thickness can miss; the barrier is that of this reacted interface", "in cell 1 the two interfaces together hold much more N than the semiconductor's formula gives, as the search could add and remove atoms; a real contact with less N to draw on could have another barrier", "at electron barriers under 0.21 eV the Fermi level is inside r²SCAN's own conduction band, whose electrons may hold the barrier up", "the search could add or remove atoms at the chemical potentials given, as if from a reservoir, and the interface energy includes what that gained; had the two crystals been their only source, with pure elements left over or the alloy's proportions shifted, the same cells would give 2.21 J/m², or less if those elements reacted in turn"]}, "run_times": ["structure search with the learned potential PET-MAD, 4 runs (186 to 235 atoms): 1,036 to 1,835 s each on 16 vCPUs (AMD EPYC, Intel Xeon).", "r²SCAN relaxation in our DFT code (189 atoms): 615 s on 16 vCPUs (Intel Xeon).", "r²SCAN single point in our DFT code (189 atoms): 1,058 s on 16 vCPUs (Intel Xeon)."]}